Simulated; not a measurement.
{"formula": "Ag2MgGeS4", "space_group": "I-4", "property": "point defect", "of": {"defect": "N on S's site"}, "method": {"name": "r²SCAN supercell at one k-point, searched from several starting structures in PBEsol, corrected for its size, and set against HSE06's band edges", "program": "VASP 6.6.1, with our DFT code for the band edges and the permittivity, and pydefect 0.10.1 for the correction", "known_error": "Twenty-four acceptors' levels were 0.26 eV from measured ones on average, and mostly too deep; formation energies were 0.5 eV off for Schottky and Frenkel pairs, nearly all in halides, and a like calculation of neutral oxygen vacancies was 0.8 eV off."}, "notes": ["Charges from +3 to −1 were calculated, in a supercell of 48 atoms whose images lie 10.6 Å apart. There, at one mean-value k-point, away from Γ, VASP relaxed 16 defect structures with PBEsol, and then, with r²SCAN, the best at each charge that the defect held. A relaxation stops, often at its first step in the second functional, once it is predicted to gain under 4 meV more in the first or 8 meV in the second, and that gain is counted. One that runs out of steps may have up to 50 meV left. The size correction (after Kumagai and Oba) uses a static permittivity of 7.9 to 8.3 by axis.", "N₂ is taken as no richer than at 1000 K and 1 bar, and all else is at 0 K.", "The remaining notes are on the crystal's structure and ground state.", "r²SCAN puts Cu's and Ag's filled d levels too high, so such a compound's gap is typically 0.6 to 1.1 eV too narrow, and can close."], "caution": "Some of these results are doubtful; see the notes after them.", "values": {"host_band_gap_eV": 2.43, "stable_charges": [0, -1], "transition_levels": [{"charges": "0/-1", "above_valence_band_eV": 0.91, "below_conduction_band_eV": 1.51}], "formation_energy_with_fermi_level_at_valence_band_top_eV": {"+2": 3.45, "+1": 3.78, "0": 3.2, "-1": 4.12}, "formation_energy_with_fermi_level_in_mid_gap_eV": 2.9, "growth_for_these_energies": {"favours_the_defect": "most", "chemical_potentials_from_elements_at_0_K_eV": {"N": -1.03, "S": -0.53}, "in_equilibrium_with": ["elemental Ag", "N₂ gas at 1000 K and 1 bar", "solid Ag₁₀Ge₃S₁₁ (structure by analogy)", "solid Ag₈GeS₆ from the Materials Project"]}, "unpaired_electrons": {"0": 1, "-1": 0}, "capture_of_a_carrier": {"charge_before": 0, "captures": "electron", "zero_phonon_line_eV": 1.51, "relaxation_energy_eV": 0.21, "mean_phonon_energy_meV": 43, "huang_rhys_factor": 4.8, "classical_barrier_to_nonradiative_capture_eV": 2.07, "emission_peak_if_radiative_eV": 1.31, "emission_width_at_300_K_eV": 0.27}}, "structure": {"cell": {"a": 5.754, "c": 10.812}, "sites": [["Ag", "2a", 0, 0, 0], ["Ag", "2c", 0, 0.5, 0.25], ["Mg", "2b", 0, 0, 0.5], ["Ge", "2d", 0, 0.5, 0.75], ["S", "8g", 0.217, 0.2689, 0.6314]], "relaxed_in": "r²SCAN", "starting_structure": "a calculated one, made by putting other elements into a structure from the Materials Project or the Crystallography Open Database and relaxing it with the learned potential PET-OMat"}, "ground_state": {"method": "r²SCAN", "program": "our DFT code", "energy_above_hull_meV_per_atom": 3, "magnetic_order": "none"}, "notes_on_the_results": {"notes": ["Aligned by the mean electrostatic potential, HSE06's valence-band top lies 0.50 eV below r²SCAN's, and its conduction-band bottom 0.19 eV above r²SCAN's, whose gap is 1.73 eV with the supercell's settings. Unless it is said below, a deep level stays put while those edges move, so its depth changes by that edge's shift.", "No positive state was found to be stable in the gap (though the crossing (+2/0) lies only 0.12 eV inside the valence band).", "At a charge of −1, it has 1 Ge at 1.79 Å, 1 Mg at 1.99 Å and 2 Ag at 2.22 to 2.27 Å, where S had 1 Ge at 2.23 Å, 1 Mg at 2.44 Å and 2 Ag at 2.54 to 2.59 Å, and lies 0.3 Å off the site. At a charge of 0, with one unpaired electron and 53% of the atoms' spin on one N and one Ag, it has 1 Ge at 1.84 Å, 1 Mg at 2.05 Å and 2 Ag at 2.21 to 2.25 Å, where S had 1 Ge at 2.23 Å, 1 Mg at 2.44 Å and 2 Ag at 2.54 to 2.59 Å, and lies 0.3 Å off the site.", "At a charge of +1 it or the atoms near it can rearrange, but the best such structure that was found misses being stable by 0.57 eV where it comes nearest: it has 1 S at 1.84 Å, 1 Ge at 1.88 Å, 1 Mg at 2.09 Å and 1 Ag at 2.40 Å, where S had 1 Ge at 2.23 Å, 1 Mg at 2.44 Å and 2 Ag at 2.54 to 2.59 Å (of which 1 Ag is now 4.12 Å away), and lies 1.0 Å off the site, and one S atom has moved 1.0 Å towards the defect's site.", "These energies put the crystal 3 meV per atom above its competing phases of other formulas, which is within the functional's error, so it is taken as level with them, which narrows the chemical potentials' range or fixes them.", "At a charge of 0 the defect can capture an electron from the conduction-band bottom, which frees 1.51 eV. The atoms then move, by 1.9 amu^½ Å in mass-weighted distance, and give 0.21 eV to phonons, so the emission peaks at 1.31 eV. Of that relaxation, 0.10 eV is the correction for the cell's size, mostly for the ions' polarisation beyond it. The motion and its forces are only those within the cell. By the forces that set off that motion, the phonons' mean energy is 43 meV, and so the Huang–Rhys factor is 4.8. That makes the band 0.22 eV wide at half its height in the cold, and 0.27 eV at 300 K. The two states' parabolas cross 2.1 eV up, which is the classical barrier to capture without light. Any error in HSE06's gap passes into these energies. Stiff modes rule the phonons' mean energy, so the Huang–Rhys factor is a lower bound. In our tests in GaN, this method's emission peaks were 0.15 to 0.9 eV too low.", "With the Fermi level at the valence-band top, the formation energy is 4.69 eV at a charge of +3. By these runs that charge is never stable, and in a larger cell the defect may not keep it.", "Only the nearest neighbours are listed, so longer bonds may be left out. HSE06 often makes so wide a gap too narrow, by a few tenths of an eV or, in the widest, by over 2 eV, so levels may lie further from one edge or both than is given, and one just inside the true gap may be missed. The edges' error also passes into the formation energies of charged states, and of those with a shallow or localised carrier."]}, "run_times": {"this_property": ["Our DFT code, r²SCAN single point (8 atoms, 4×4×4 k-mesh): 7 s on 4 vCPUs (AMD EPYC).", "Our DFT code, HSE06 single point with band energies (8 atoms, 4×4×4 k-mesh, bands at 1 k-point): 36 s on 16 vCPUs (AMD EPYC).", "Our DFT code, r²SCAN single point with band energies (8 atoms, 5×5×5 k-mesh, bands at 4 k-points): 7 s on 4 vCPUs (AMD EPYC).", "Our DFT code, r²SCAN DFPT Γ-point phonons, permittivity and Born charges with their ground state (8 atoms, 75 k-points, further k-points of its own for the field's response): 33 s on 16 vCPUs (AMD EPYC).", "pydefect, finite-size charge corrections, 25 runs: 2 to 5 s each on 4 vCPUs, summing to 60 s.", "Its runs, timed or not, include those on the perfect crystal, and any on an element, but not those behind its hull of competing phases."]}}